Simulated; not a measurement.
{"step": "IrCp(CO)2* → Ir(CO)2* + (Cp)*", "covered_by": "CO*, 9 in the cell, or 5.6 a nm²", "abbreviations": {"Cp": "cyclopentadienyl, C5H5"}, "face": "Ir(111)", "about": "Part of a network of reactions for the thermal atomic layer deposition of Ir on itself. The slab was cut from the crystal at rev-vdW-DF2's lattice (a = 3.859 Å), and is 11.1 Å thick, with its lowest 67% of atoms held. In rev-vdW-DF2's tests of this slab with Cl, CO and an adatom, a finer k-mesh than the energies' moved an energy of adsorption by up to 0.02 eV (1.0%), a wider cell (where the site was the same) by 0.05 eV (2.3%), and more held layers by 0.06 eV (2.9%), where the percentages are of those energies' mean size.", "method": "Plane-wave PAW DFT in our DFT code. rev-vdW-DF2 made the structures and vibrations, from starts that learned potentials proposed, and r²SCAN+rVV10, optB88-vdW and RPBE are single points on those structures. optB88-vdW is close kin to rev-vdW-DF2, so their agreement shows little. RPBE has no dispersion, so it binds large fragments too weakly, to the slab and to each other. A star marks what is adsorbed. Energies are electronic, with no zero-point energy unless they say so. PET-MAD ran with D3 dispersion. The slab is Ir150, with its lowest 100 atoms held, in a cell of 1.61 nm² by 30 Å, with a dipole correction. Its k-mesh is 2×2 shifted for structures and 3×3 shifted for energies, which are extrapolated from a Gaussian smearing of 0.2 eV. Each energy had a search for lower electronic states. rev-vdW-DF2's also tested for a magnet, and the other methods have spin only where it found one. In a bond or a structure the slab's atoms are marked (s) and the layer's (l), and z is from the slab's highest atom under the layer alone. Atoms count as bonded within 1.22 times the sum of their covalent radii plus 0.1 Å, and hollows of different stacking aren't told apart. Wavenumbers are with the slab held still, so by the reduced mass the stretch of a bond to one of its atoms is too low, by up to about half where that atom is much the lighter. The layer is held still too, so the stretch of a heavy atom's bond to one of its light atoms can be several times too low. The layer's copies are spectators, and whatever the equation names is added to them. Every structure has that same count, which stay whole on the slab but are arranged anew, and its energy is taken against the layer alone, as its own search arranged it, which needn't be the lowest way. What is added can squeeze the spectators into the rest of a small cell, which can cost more than on a wide face at this coverage. Only a metal atom that is added, bare or in a complex, may bond to spectators, and not if one of its ligands is their like. Any other bond to one counts as another species, and so as another step. Whether such a layer would form, or last at a process's temperature, isn't tested here. Each reactant and product is at its lowest found, in a cell of its own with the whole layer. But IrCp(CO)2* was sought by landing the free molecule, so a lower form may lie behind a barrier. A path may pass through such a form, and the values still count from the given one.", "the_layer_alone_in_rev-vdW-DF2": {"copies_by_their_bonds": {"C to 1 Ir": 9}}, "search": "The learned potential PET-MAD began 32 scans, tried tops in 80 further arrangements of the spectators, and refined the lowest. DFT tried 3 of its lowest paths, and a lower one may exist. Moves between sites, of the spectators too, are taken to be faster than the step.", "known_errors": ["Against 15 barriers of small molecules on Ru, Rh, Ir and NiAl, derived from measurements (three are those of functionals that match molecular beams, one of them RPBE), the mean absolute error was 0.41 eV (46% of the mean size) in rev-vdW-DF2, 0.50 (55%) in r²SCAN+rVV10, 0.35 (39%) in optB88-vdW and 0.16 (18%) in RPBE. On average rev-vdW-DF2 put the 7 from the gas 0.56 eV (77%) too low, the 5 splittings on the surface 0.29 eV (31%) too low and the 3 recombinations 0.28 eV (22%) too high. In rev-vdW-DF2, 29 differences between them of over 0.2 eV (0.87 on average) were 58% off, and 86% had the right sign. So rev-vdW-DF2 missed our pass mark (0.2 eV and 25%, with differences under 50% off and 85% right in sign). RPBE met it. Trends between faces are barely tested. No measured case had a halogen, a precursor or a large ligand, or was on Mo or a silicide.", "In all 26 whole reactions that were checked against tabulated enthalpies (of metal halides, carbonyls and RuO₄), all four methods put the way from the gaseous precursor to the film too far uphill, by a mean 1.6 to 1.9 eV a molecule (47% to 57% of the mean size). Their spread doesn't show this error, and how it's shared among the steps is unknown.", "That check is of clean faces. Among spectators only two values were checked, water's binding among O on Ru and CO's barrier to burning among O on Rh (with 0.44 of a layer, against the measured 0.5), and the mean absolute error was 0.18 eV (20% of the mean size) in rev-vdW-DF2, 0.33 (37%) in r²SCAN+rVV10, 0.18 (21%) in optB88-vdW and 0.27 (30%) in RPBE. These are too few for a pass.", "A lower arrangement may exist. A fragment that is no step's reactant has seldom had such a start.", "Of 161 random states and tops on covered faces, a search twice as long from another seed found one lower by over 0.1 eV for 29 (18%), by 1.12 eV at most, and only a higher one for 25. It found one for 1 of the 2 that had none.", "In 14 random cases with no spin in the narrower cells, VASP's r²SCAN+rVV10 gave the saddles' heights over their two ends within 0.008 eV of this program's on average (1.0% of their mean size), and 0.04 eV at worst."], "outcome": "The top is a saddle that was converged on DFT's forces, with a negative curvature along its mode. DFT relaxations from its two sides gave the structures before and after it. Those could stop at 0.05 eV/Å, so either may be a shelf and no true minimum.", "top_above_the_reactants_eV": {"covered": {"rev-vdW-DF2": 0.52, "r²SCAN+rVV10": 0.51, "optB88-vdW": 0.53, "RPBE": 0.61, "range": "0.10 eV, 18% of their mean size (0.02 eV without RPBE)"}, "clean": {"rev-vdW-DF2": 0.41, "r²SCAN+rVV10": 0.41, "optB88-vdW": 0.43, "RPBE": 0.43}}, "top_above_the_free_molecule_eV": {"covered": {"rev-vdW-DF2": -1.98, "r²SCAN+rVV10": -2.56, "optB88-vdW": -1.89, "RPBE": 1.14, "range": "3.70 eV, 196% of their mean size (0.67 eV without RPBE)", "signs": "differ, but only by RPBE's"}, "clean": {"rev-vdW-DF2": -3.15, "r²SCAN+rVV10": -3.68, "optB88-vdW": -3.02, "RPBE": -0.93}}, "rise_of_the_top_from_the_clean_face_eV": {"rev-vdW-DF2": 1.17, "r²SCAN+rVV10": 1.11, "optB88-vdW": 1.13, "RPBE": 2.07, "range": "0.96 eV, 70% of their mean size (0.06 eV without RPBE)", "signs": "agree"}, "entrance": "PET-MAD pressed the molecule through the layer onto the slab and lifted it off in several ways, and DFT relaxed only the highest point of the lowest one or two, with the height of its centre held and springs that keep its bonds from stretching far, which can raise it. A point whose layer then moved by over 0.8 Å is passed over, so the easiest way in may be lower. It lay 4.6 Å from the slab, and at -0.28 eV against the free molecule in rev-vdW-DF2. So no clear barrier over the gas was seen, but the potential may hide one further in.", "rates": {"about": "By transition-state theory, at kT/h over the highest in free energy of the top and the two sides, with no tunnelling, diffusion or count of equivalent paths. Where two fragments meet, a constant is per site, and is to be multiplied by both coverages. The adsorbate's atoms vibrate harmonically on a rigid slab, with imaginary modes and those under 50 cm⁻¹ raised to that, which understates the entropy of what is loosely bound. They leave out the layer's own vibrations and the entropy of its arrangements. The products apart have no energy here, so no rise to them is counted.", "°C": [200, 300, 400], "forward": {"rev-vdW-DF2_zero_point_change_to_the_top_eV": -0.04, "rev-vdW-DF2_prefactor_over_the_top_at_300_°C_per_s": "6.0e+12", "log10_rate_constant_per_s": {"rev-vdW-DF2": [7.6, 8.6, 9.2], "r²SCAN+rVV10": [7.7, 8.6, 9.3], "optB88-vdW": [7.5, 8.5, 9.2], "RPBE": [6.6, 7.7, 8.5], "range": [1.1, 0.9, 0.8], "range_without_RPBE": [0.2, 0.1, 0.1]}}, "from_the_gas": {"about": "Of an ideal gas that is trapped at every collision, and then either leaves or takes this step, on 15 sites a nm². It assumes a free way to where the path begins, which may be a ready hole in the layer, so the real chance may be orders of magnitude lower.", "collisions_per_site_and_s_at_10_Pa": [4600.0, 4100.0, 3800.0], "log10_chance_per_collision_if_the_way_in_is_free": {"rev-vdW-DF2": [0.0, 0.0, 0.0], "r²SCAN+rVV10": [0.0, 0.0, 0.0], "optB88-vdW": [0.0, 0.0, 0.0], "RPBE": [-19.0, -16.8, -15.3], "range": [19.0, 16.8, 15.3], "range_without_RPBE": [0.0, 0.0, 0.0]}}}, "in_rev-vdW-DF2": {"apart": {"IrCp(CO)2*": "Ir to 3 Ir; C to 1 Ir (×5)"}, "along_the_path": {"before": {"eV_against_the_top_on_the_structures_mesh": -0.44, "parting_Ir1–C8_Å": 2.15, "bonded": "Ir to 3 Ir; C to 1 Ir (×5)"}, "top": {"eV_against_the_top_on_the_structures_mesh": 0.0, "parting_Ir1–C8_Å": 2.44, "bonded": "Ir to 3 Ir; C to 1 Ir (×6)"}, "after": {"eV_against_the_top_on_the_structures_mesh": -0.22, "parting_Ir1–C8_Å": 2.95, "bonded": "Ir to 3 Ir; C to 1 Ir (×6)"}}, "at_the_top": {"bonds_to_the_slab_Å": {"Ir1–Ir(s)": [2.58, 2.62, 2.78], "C2–Ir(s)": [2.13], "C4–Ir(s)": [2.24], "C6–Ir(s)": [2.19], "C8–Ir(s)": [2.41], "C10–Ir(s)": [2.15], "C14–Ir(s)": [2.01]}, "own_bonds_Å": {"C2–C4": 1.48, "C4–C6": 1.44, "Ir1–C8": 2.44, "C6–C8": 1.49, "C2–C10": 1.49, "C8–C10": 1.47, "Ir1–C12": 1.89, "C12–O13": 1.15, "Ir1–C14": 2.04, "C14–O15": 1.18}, "bader_charge_e": -0.15, "bader_charges_e": {"Ir1": 0.35, "C2": -0.08, "C4": -0.08, "C6": -0.07, "C8": -0.17, "C10": -0.08, "C12": 0.94, "O13": -1.07, "C14": 0.82, "O15": -1.07}, "work_function_eV": {"the_layer_alone": 6.1, "with_it": 5.75}, "wavenumbers_cm-1": "193i 71 84 90 102 108 135 184 189 226 235 355 394 398 419 433 452 467 481 534 597 671 748 780 829 876 907 927 948 959 960 1020 1051 1185 1228 1247 1313 1328 1783 1998 2896 3042 3063 3084 3098", "to_the_nearest_spectators_Å": ["H5–C(l) 2.55", "H3–C(l) 2.56", "C12–O(l) 2.98"], "structure_Å": "Ir1 0.00 0.00 1.89; C2 3.24 -3.51 1.86; H3 4.03 -3.93 2.50; C4 1.92 -4.18 1.92; H5 1.84 -5.21 2.26; C6 0.88 -3.20 2.07; H7 -0.10 -3.42 2.52; C8 1.52 -1.88 2.26; H9 1.30 -1.34 3.21; C10 2.95 -2.05 1.99; H11 3.69 -1.41 2.47; C12 0.53 0.98 3.41; O13 0.82 1.58 4.36; C14 -1.83 0.91 1.97; O15 -2.56 1.20 2.85; Ir(s) -0.39 -1.41 -0.28; Ir(s) -1.75 0.97 -0.03; Ir(s) 1.00 1.01 -0.27; Ir(s) 3.71 -3.76 -0.20; Ir(s) 0.97 -3.75 -0.06; Ir(s) 2.33 -1.37 0.05; C(l) -0.51 -6.12 1.80; C(l) 6.49 -4.13 1.80; O(l) 3.46 1.30 2.97"}}, "notes": ["In RPBE the reactant lies above the free molecule at this structure, so barriers and rates from that state mean little there."], "doubts": ["Some of these results are doubtful; see the notes after them."], "notes_on_the_results": {"doubts": ["IrCp(CO)2* has a ring that lies on the surface, and holds its Ir by only one carbon, so it's well on the way to splitting.", "IrCp(CO)2* on the clean face has a ring that lies on the slab, and holds its Ir by only one carbon, so it's well on the way to splitting."]}, "run_times": ["a search for a fragment's layers with the learned potential PET-MAD (212 atoms): 5,103 s on 16 vCPUs (AMD EPYC).", "anneals by molecular dynamics, and relaxations with a learned potential, and not DFT (168 atoms): 141 s on one shared H100.", "relaxations with a learned potential, and not DFT (168 atoms): 1 s on one shared H100.", "rev-vdW-DF2 relaxation of a slab in our DFT code, 4 runs (168 atoms): 200 to 463 s each on 16 vCPUs (AMD EPYC, Intel Xeon).", "a run of our DFT code that needed more memory, 3 runs (168 to 183 atoms): 295 to 694 s each on 16 vCPUs (AMD EPYC, Intel Xeon).", "rev-vdW-DF2 single point on a slab in our DFT code, with a search for lower electronic states, 3 runs (168 to 183 atoms): 722 to 1,077 s each on 32 vCPUs (AMD EPYC, Intel Xeon).", "a search for a fragment's poses with the learned potential PET-MAD (165 atoms): 2,507 s on 16 vCPUs (AMD EPYC).", "a search for a step's saddles with the learned potential PET-MAD, 2 runs (165 to 183 atoms): 1,929 to 3,630 s each on 16 vCPUs (AMD EPYC).", "a search for a fragment's poses among spectators with the learned potential PET-MAD (183 atoms): 1,578 s on 16 vCPUs (Intel Xeon).", "rev-vdW-DF2 search for a saddle and its ends in our DFT code, with the learned potential PET-MAD choosing the steps (183 atoms): 4,253 s on 16 vCPUs (Intel Xeon).", "r²SCAN+rVV10 single point on a slab in our DFT code, with a search for lower electronic states, 2 runs (168 to 183 atoms): 980 to 1,348 s each on 16 vCPUs (Intel Xeon).", "optB88-vdW single point on a slab in our DFT code, with a search for lower electronic states, 2 runs (168 to 183 atoms): 270 to 447 s each on 16 vCPUs (AMD EPYC, Intel Xeon).", "RPBE single point on a slab in our DFT code, with a search for lower electronic states, 2 runs (168 to 183 atoms): 236 to 479 s each on 16 vCPUs (AMD EPYC, Intel Xeon).", "rev-vdW-DF2 single point on a slab in our DFT code, with a search for lower electronic states (168 atoms): 275 s on 16 vCPUs (Intel Xeon).", "rev-vdW-DF2 force constants of an adsorbate by finite differences in our DFT code, 3 runs (183 atoms): 3,487 to 5,504 s each on 16 vCPUs (Intel Xeon)."]}